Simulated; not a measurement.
{"material": "I4/mcm TiSb₂(110) on I4/m Ti₄O₅(001)", "family": "joints between two conductors", "design": {"substrate": "Ti4O5", "film": "TiSb2", "fit": 1}, "method": "One abrupt interface between two stoichiometric slabs in vacuum, at 0 K, with the film strained to the substrate. Indices are on the axes of each space group's standard setting. Each crystal was relaxed beforehand in r²SCAN+rVV10 in VASP. The learned potential PET-MAD ranked its faces and endings, and with D3 chose the arrangement, and but for magnetic metals and some other magnets set the film's thinning and inner displacements and each slab's far face, which DFT holds as they are. r²SCAN+rVV10 in our DFT code (PAW, 480 eV, dipole correction) relaxed up to 6 Å on each side of the interface, and the same atoms of each slab alone, for up to three pairs of endings. The values are those of the pair with the highest work of separation less the cost of its two cuts, which is the potential's less what the bare slabs gain in DFT.", "check_against_measurements": {"summary": "The works were compared with published values for 30 pairs. The 6 pairs of solid elements, whose values rest on estimated surface energies, were 0.27 J/m² off (root mean square), but the 24 of a metal on a carbide, nitride or boride, mostly measured as liquid drops and then raised by 28% (the median by which the solid metals' calculated surface energies exceed their liquids' measured surface tensions), were 1.3 J/m² too high on average, and their differences hardly beat predicting none (1.15 against 1.26 J/m²). The work functions of 41 faces, nearly all of elements, were 0.31 eV off, and 0.11 eV too low on average. Works between other compounds, and the distance, are unchecked. About a fifth of the library was added after this comparison: most of its magnets, ordered alloys and semimetals, every crystal of over 24 atoms, and those with Pr, Nd or a noble gas.", "properties": {"work of separation": {"bar": "missed, with an error in a change of 1.18 J/m², against a bar of 0.45 and 1.44 for predicting no change", "least_change_taken_as_resolved": "1.45 J/m²"}, "contact potential": {"bar": "missed, with an error in a change of 0.41 eV, against a bar of 0.30 and 0.82 for predicting no change", "least_change_taken_as_resolved": "0.45 eV"}}}, "warnings": ["Nothing tests how far the two crystals would react in time, or whether this interface could be grown. Other faces, endings or oxygen contents can give very different values."], "substrate": {"formula": "Ti4O5", "space_group": "I4/m", "lattice_lengths_A": [6.59, 6.59, 4.143], "face": "(001)", "cells_in_the_ending": 1, "outer_planes_before_relaxing": "Ti₄O₅, Ti₄O₅ at 2.1 Å", "on_the_relaxed_bare_face": "each element's outermost atom lies at a depth of 0.0 Å for O and 0.3 Å for Ti", "bare_work_function_eV": 2.07}, "film": {"formula": "TiSb2", "space_group": "I4/mcm", "lattice_lengths_A": [6.677, 6.677, 5.785], "face": "(110)", "cells_in_the_ending": 1, "outer_planes_before_relaxing": "Sb, Ti₂ at 0.9 Å, Sb at 1.9 Å", "on_the_relaxed_bare_face": "each element's outermost atom lies at a depth of 0.0 Å for Sb and 1.2 Å for Ti", "note": "The lattice lengths are the unstrained crystal's, and the bare levels the strained film's.", "bare_work_function_eV": 4.62}, "fit": "5 cells of TiSb₂(110) on 3 of Ti₄O₅(001), with [1-10] along [110], in 130.3 Å² and 252 atoms; the film is strained by −1.3% and −3.3% in the plane and +1.5% along its normal", "values": {"work_of_separation_J_per_m2": 1.28, "shortest_distance_across_A": 2.65, "contact_potential_eV": 2.55}, "standard_errors": {"work_of_separation_J_per_m2": 0.01, "contact_potential_eV": 0.14, "shortest_distance_across_A": 0.09}, "definitions": {"work_of_separation_J_per_m2": "The energy to part the interface into two relaxed slabs, with the film still strained.", "shortest_distance_across_A": "The shortest distance between an atom of the substrate and one of the film.", "contact_potential_eV": "The film's work function less the substrate's, on the bare faces that join.", "standard_errors": "Rough allowances for tied endings, a field in a slab, charge in r²SCAN's bands or a semimetal's gap on the k-mesh. They aren't statistical, and leave out the method's own error."}, "search": ["the learned potential PET-MAD, with D3's dispersion, relaxed 32 placings of 2 pairs of endings, and has a work of separation of 1.26 J/m² for this one", "Ti₄O₅ ends, before relaxing and in one cell of its face, in Ti₄O₅, Ti₄O₅ at 2.1 Å", "TiSb₂ ends, before relaxing and in one cell of its face, in Sb, Ti₂ at 0.9 Å, Sb at 1.9 Å"], "other_endings": ["in the same DFT with TiSb₂ ending in Sb₂, Sb at 1.4 Å, Ti₂ at 2.4 Å, which ranks 0.07 J/m² behind: contact potential +2.84 eV and work of separation 1.25 J/m², with a bare work function of 4.90 eV for TiSb₂ and Sb–Ti nearest across (its joined cell's furthest atom, of Sb, moved 0.47 Å)", "another pair of endings ties with the first, in this ranking or in the potential's alone, so its values could have come first"], "bonding": "shortest distance across 2.65 Å (Sb–Ti, the film's atom first); contacts within 1.17 times their covalent radii and 0.7 Å of both atoms' shortest: Sb–Ti 12.3 per nm² at 2.65–3.48 Å, Ti–Ti 8.4 per nm² at 2.88–3.41 Å", "structure": {"cell_A": [[6.59, 6.59, 0.0], [-13.181, 6.59, 0.0], [0.0, 0.0, 40.32]], "symbols": "Ti Ti Ti Ti O O O O O Ti Ti Ti Ti O O O O O Ti Ti Ti Ti O O O O O Ti Ti Ti Ti O O O O O Ti Ti Ti Ti O O O O O Ti Ti Ti Ti O O O O O Ti Ti Ti Ti O O O O O Ti Ti Ti Ti O O O O O Ti Ti Ti Ti O O O O O Ti Ti Ti Ti O O O O O Ti Ti Ti Ti O O O O O Ti Ti Ti Ti O O O O O Ti Ti Ti Ti O O O O O Ti Ti Ti Ti O O O O O Ti Ti Ti Ti O O O O O Ti Ti Ti Ti O O O O O Ti Ti Ti Ti O O O O O Ti Ti Ti Ti O O O O O Sb Sb Sb Ti Ti Sb Sb Sb Sb Ti Ti Sb Sb Sb Sb Ti Ti Sb Sb Sb Sb Ti Ti Sb Sb Sb Sb Ti Ti Sb Sb Sb Sb Ti Ti Sb Sb Sb Sb Ti Ti Sb Sb Sb Sb Ti Ti Sb Sb Sb Sb Ti Ti Sb Sb Sb Sb Ti Ti Sb Sb Sb Sb Ti Ti Sb Sb Sb Sb Ti Ti Sb Sb Sb Sb Ti Ti Sb Sb Sb Sb Ti Ti Sb Sb Sb Sb Ti Ti Sb", "substrate_atoms": 162, "positions_from_the_learned_potential_A": [[-7.99, 4.01, 7.55], [-5.22, 9.17, 7.55], [-2.5, 7.86, 7.57], [-4.13, 11.89, 7.58], [-3.31, 9.88, 7.31], [-6.0, 11.07, 7.31], [-0.62, 8.69, 7.32], [-8.68, 5.88, 7.31], [-4.53, 7.3, 7.31], [-4.7, 7.16, 9.39], [-8.5, 6.03, 9.39], [-5.82, 11.3, 9.39], [-0.79, 8.45, 9.4], [-6.6, 6.58, 9.48], [-2.79, 7.95, 9.56], [-10.42, 5.23, 9.56], [-5.36, 9.2, 9.48], [-7.85, 3.98, 9.48], [-1.42, 10.54, 11.57], [-5.18, 9.23, 11.57], [-2.56, 8.02, 11.56], [-4.04, 11.74, 11.57], [-3.3, 9.88, 11.59], [-6.01, 11.17, 11.52], [-0.59, 8.6, 11.52], [-8.65, 5.95, 11.53], [-4.54, 7.23, 11.53], [-4.73, 7.4, 13.57], [-8.34, 5.82, 13.58], [-5.77, 11.36, 13.62], [-0.58, 8.43, 13.58], [-6.55, 6.66, 13.58], [-2.62, 7.81, 13.6], [-10.35, 5.24, 13.58], [-5.26, 9.36, 13.6], [-1.31, 10.39, 13.57], [-7.89, 4.08, 15.6], [-5.12, 9.16, 15.62], [-2.57, 7.96, 15.65], [-3.96, 11.8, 15.61], [-3.21, 9.89, 15.67], [-5.92, 11.1, 15.71], [-0.68, 8.65, 15.67], [-8.6, 5.96, 15.59], [-4.48, 7.25, 15.58], [-4.52, 7.4, 18.28], [-8.58, 5.86, 18.25], [-5.85, 11.34, 17.79], [-0.69, 8.52, 18.16], [-6.48, 6.57, 17.92], [-2.53, 7.71, 17.58], [-10.5, 5.4, 17.64], [-5.31, 9.2, 17.61], [-7.74, 4.09, 17.59], [-7.99, 10.6, 7.55], [1.37, 2.57, 7.55], [-9.09, 7.86, 7.57], [2.46, 5.3, 7.58], [3.28, 3.29, 7.31], [0.59, 4.48, 7.31], [-7.22, 8.69, 7.32], [4.5, 5.88, 7.31], [-11.12, 7.3, 7.31], [-11.29, 7.16, 9.39], [4.68, 6.03, 9.39], [0.77, 4.71, 9.39], [-7.38, 8.45, 9.4], [6.58, 6.58, 9.48], [-9.38, 7.95, 9.56], [2.76, 5.23, 9.56], [1.23, 2.61, 9.48], [-7.85, 10.57, 9.48], [-8.01, 10.54, 11.57], [1.41, 2.63, 11.57], [-9.15, 8.02, 11.56], [2.55, 5.15, 11.57], [-9.89, 9.88, 11.59], [0.58, 4.58, 11.52], [-7.18, 8.6, 11.52], [4.53, 5.95, 11.53], [-11.13, 7.23, 11.53], [-11.28, 7.12, 13.6], [4.7, 6.07, 13.62], [0.72, 4.6, 13.58], [-7.25, 8.58, 13.63], [0.0, 0.01, 13.63], [-9.21, 7.79, 13.58], [2.65, 5.38, 13.59], [1.22, 2.55, 13.6], [-7.8, 10.63, 13.61], [-7.96, 10.45, 15.67], [1.41, 2.74, 15.67], [-9.06, 8.01, 15.62], [2.51, 5.14, 15.63], [-9.86, 9.87, 15.64], [0.5, 4.64, 15.61], [-7.1, 8.55, 15.74], [4.5, 5.88, 15.67], [-11.05, 7.31, 15.65], [-11.32, 7.32, 17.72], [4.73, 5.91, 17.8], [0.68, 4.65, 17.63], [-7.2, 8.51, 17.89], [-13.15, 6.62, 17.32], [-9.13, 7.71, 17.54], [2.58, 5.45, 17.57], [1.17, 2.67, 17.68], [-7.77, 10.51, 17.68], [-1.4, 4.01, 7.55], [1.37, 9.17, 7.55], [-2.5, 1.27, 7.57], [-4.13, 5.3, 7.58], [-3.31, 3.29, 7.31], [-6.0, 4.48, 7.31], [-0.62, 2.1, 7.32], [-2.09, 5.88, 7.31], [2.06, 7.3, 7.31], [1.89, 7.16, 9.39], [-1.91, 6.03, 9.39], [-5.82, 4.71, 9.39], [-0.79, 1.86, 9.4], [-0.01, 6.58, 9.48], [3.8, 7.95, 9.56], [-3.83, 5.23, 9.56], [1.23, 9.2, 9.48], [-1.25, 3.98, 9.48], [-1.42, 3.95, 11.57], [-5.18, 2.63, 11.57], [-2.56, 1.43, 11.56], [-4.04, 5.15, 11.57], [-3.3, 3.29, 11.59], [-6.01, 4.58, 11.52], [-0.59, 2.01, 11.52], [-2.06, 5.95, 11.53], [2.05, 7.23, 11.53], [1.75, 7.34, 13.57], [-1.9, 5.8, 13.58], [-6.01, 4.73, 13.62], [-0.82, 1.82, 13.62], [-0.04, 6.49, 13.54], [3.76, 7.95, 13.57], [-3.98, 5.39, 13.6], [-5.28, 2.77, 13.58], [-1.29, 3.85, 13.6], [-1.54, 4.05, 15.64], [1.3, 9.07, 15.6], [-2.62, 1.35, 15.61], [-3.91, 5.21, 15.65], [-3.39, 3.24, 15.67], [-5.87, 4.52, 15.74], [-0.69, 2.11, 15.7], [-2.02, 6.01, 15.61], [2.03, 7.2, 15.58], [1.98, 7.27, 18.23], [-1.98, 5.89, 18.27], [-5.85, 4.71, 17.97], [-0.78, 1.86, 17.76], [-0.02, 6.6, 17.78], [3.87, 7.81, 17.65], [-3.95, 5.57, 17.57], [1.14, 9.04, 17.58], [-1.28, 4.05, 17.62], [-7.14, 8.94, 33.01], [-9.26, 6.81, 33.01], [-4.9, 11.19, 31.69], [-7.54, 10.52, 30.58], [-5.56, 8.55, 30.59], [-8.2, 7.89, 29.73], [-10.49, 5.61, 28.23], [-5.91, 10.15, 28.23], [-8.2, 7.88, 26.78], [-5.56, 8.54, 25.83], [-7.54, 10.52, 25.84], [-4.88, 11.16, 24.89], [-7.19, 8.93, 23.45], [-9.23, 6.91, 23.5], [-4.91, 11.16, 21.91], [-7.52, 10.53, 21.04], [-5.53, 8.55, 21.08], [-8.18, 7.8, 20.33], [0.77, 1.04, 33.01], [5.24, 5.49, 33.01], [3.0, 3.28, 31.69], [0.37, 2.61, 30.58], [-10.83, 7.23, 30.59], [6.3, 6.57, 29.73], [4.01, 4.29, 28.23], [2.0, 2.24, 28.23], [6.3, 6.57, 26.78], [-10.83, 7.22, 25.83], [0.37, 2.61, 25.84], [3.0, 3.28, 24.9], [0.72, 0.98, 23.47], [5.3, 5.54, 23.46], [3.02, 3.28, 21.82], [0.38, 2.55, 21.13], [-10.83, 7.19, 21.15], [6.31, 6.6, 20.09], [2.09, 6.31, 33.01], [-0.03, 4.17, 33.01], [-2.27, 1.96, 31.69], [1.69, 7.89, 30.58], [3.67, 5.91, 30.59], [1.03, 5.25, 29.73], [-1.26, 2.97, 28.23], [3.32, 7.51, 28.23], [1.03, 5.25, 26.78], [3.66, 5.91, 25.83], [1.69, 7.89, 25.84], [-2.27, 1.96, 24.88], [1.98, 6.29, 23.47], [-0.03, 4.27, 23.45], [-2.25, 1.95, 21.88], [1.7, 7.87, 21.11], [3.69, 5.92, 21.16], [1.1, 5.17, 20.29], [-3.18, 4.99, 33.01], [-5.3, 2.86, 33.01], [-0.95, 7.23, 31.69], [-3.59, 6.57, 30.58], [-1.61, 4.59, 30.59], [-4.24, 3.93, 29.73], [0.06, 8.25, 28.23], [-1.95, 6.2, 28.23], [-4.24, 3.93, 26.78], [-1.61, 4.59, 25.83], [-3.58, 6.57, 25.84], [-0.95, 7.22, 25.0], [-3.22, 4.99, 23.4], [-5.3, 2.91, 23.41], [-1.03, 7.28, 20.79], [-3.65, 6.51, 20.99], [-1.62, 4.55, 21.07], [-4.16, 3.76, 19.99], [-1.87, 10.26, 33.01], [-3.99, 8.13, 33.01], [-6.22, 5.91, 31.69], [-8.86, 5.25, 30.58], [-0.29, 9.87, 30.59], [-2.92, 9.2, 29.73], [-5.21, 6.93, 28.23], [-7.23, 4.88, 28.23], [-2.93, 9.2, 26.78], [-0.29, 9.86, 25.83], [-8.86, 5.25, 25.84], [-6.23, 5.91, 24.88], [-1.84, 10.12, 23.44], [-3.86, 8.13, 23.42], [-6.21, 5.92, 21.84], [-8.85, 5.26, 21.21], [-0.25, 9.92, 21.0], [-2.97, 9.47, 19.99]], "relaxed_positions_A": [[-7.99, 4.01, 7.55], [-5.22, 9.17, 7.55], [-2.5, 7.86, 7.57], [-4.13, 11.89, 7.58], [-3.31, 9.88, 7.31], [-6.0, 11.07, 7.31], [-0.62, 8.69, 7.32], [-8.68, 5.88, 7.31], [-4.53, 7.3, 7.31], [-4.7, 7.16, 9.39], [-8.5, 6.03, 9.39], [-5.82, 11.3, 9.39], [-0.79, 8.45, 9.4], [-6.6, 6.58, 9.48], [-2.79, 7.95, 9.56], [-10.42, 5.23, 9.56], [-5.36, 9.2, 9.48], [-7.85, 3.98, 9.48], [-1.42, 10.54, 11.57], [-5.18, 9.23, 11.57], [-2.56, 8.02, 11.56], [-4.04, 11.74, 11.57], [-3.3, 9.88, 11.59], [-6.01, 11.17, 11.52], [-0.59, 8.6, 11.52], [-8.65, 5.95, 11.53], [-4.54, 7.23, 11.53], [-4.74, 7.27, 13.6], [-8.45, 5.89, 13.6], [-5.86, 11.32, 13.61], [-0.73, 8.45, 13.61], [-6.6, 6.58, 13.61], [-2.72, 7.85, 13.59], [-10.47, 5.31, 13.6], [-5.33, 9.27, 13.6], [-1.26, 10.49, 13.6], [-8.0, 4.03, 15.65], [-5.16, 9.16, 15.65], [-2.56, 7.95, 15.64], [-4.01, 11.77, 15.64], [-3.28, 9.87, 15.65], [-5.95, 11.09, 15.69], [-0.65, 8.66, 15.69], [-8.65, 5.96, 15.63], [-4.53, 7.23, 15.63], [-4.58, 7.34, 18.3], [-8.6, 5.83, 18.33], [-5.86, 11.26, 18.23], [-0.72, 8.5, 18.19], [-6.54, 6.54, 17.98], [-2.56, 7.69, 17.57], [-10.59, 5.39, 17.61], [-5.36, 9.17, 17.61], [-7.81, 4.07, 17.59], [-7.99, 10.6, 7.55], [1.37, 2.57, 7.55], [-9.09, 7.86, 7.57], [2.46, 5.3, 7.58], [3.28, 3.29, 7.31], [0.59, 4.48, 7.31], [-7.22, 8.69, 7.32], [4.5, 5.88, 7.31], [-11.12, 7.3, 7.31], [-11.29, 7.16, 9.39], [4.68, 6.03, 9.39], [0.77, 4.71, 9.39], [-7.38, 8.45, 9.4], [6.58, 6.58, 9.48], [-9.38, 7.95, 9.56], [2.76, 5.23, 9.56], [1.23, 2.61, 9.48], [-7.85, 10.57, 9.48], [-8.01, 10.54, 11.57], [1.41, 2.63, 11.57], [-9.15, 8.02, 11.56], [2.55, 5.15, 11.57], [-9.89, 9.88, 11.59], [0.58, 4.58, 11.52], [-7.18, 8.6, 11.52], [4.53, 5.95, 11.53], [-11.13, 7.23, 11.53], [-11.33, 7.27, 13.63], [4.73, 5.89, 13.65], [0.75, 4.7, 13.6], [-7.32, 8.45, 13.62], [-0.01, 0.01, 13.64], [-9.3, 7.85, 13.58], [2.71, 5.34, 13.61], [1.25, 2.67, 13.6], [-7.84, 10.49, 13.6], [-7.96, 10.6, 15.65], [1.42, 2.61, 15.65], [-9.13, 7.94, 15.62], [2.61, 5.17, 15.67], [-9.84, 9.86, 15.67], [0.6, 4.55, 15.67], [-7.19, 8.62, 15.72], [4.55, 5.96, 15.73], [-11.08, 7.24, 15.68], [-11.26, 7.32, 17.95], [4.75, 5.93, 17.91], [0.63, 4.71, 17.77], [-7.23, 8.5, 17.99], [-13.05, 6.61, 17.54], [-9.18, 7.67, 17.56], [2.58, 5.47, 17.58], [1.19, 2.64, 17.65], [-7.71, 10.59, 17.66], [-1.4, 4.01, 7.55], [1.37, 9.17, 7.55], [-2.5, 1.27, 7.57], [-4.13, 5.3, 7.58], [-3.31, 3.29, 7.31], [-6.0, 4.48, 7.31], [-0.62, 2.1, 7.32], [-2.09, 5.88, 7.31], [2.06, 7.3, 7.31], [1.89, 7.16, 9.39], [-1.91, 6.03, 9.39], [-5.82, 4.71, 9.39], [-0.79, 1.86, 9.4], [-0.01, 6.58, 9.48], [3.8, 7.95, 9.56], [-3.83, 5.23, 9.56], [1.23, 9.2, 9.48], [-1.25, 3.98, 9.48], [-1.42, 3.95, 11.57], [-5.18, 2.63, 11.57], [-2.56, 1.43, 11.56], [-4.04, 5.15, 11.57], [-3.3, 3.29, 11.59], [-6.01, 4.58, 11.52], [-0.59, 2.01, 11.52], [-2.06, 5.95, 11.53], [2.05, 7.23, 11.53], [1.84, 7.31, 13.6], [-1.85, 5.9, 13.6], [-5.86, 4.71, 13.63], [-0.74, 1.88, 13.65], [0.01, 6.57, 13.6], [3.87, 7.86, 13.59], [-3.88, 5.31, 13.58], [-5.34, 2.7, 13.59], [-1.25, 3.91, 13.6], [-1.49, 3.98, 15.65], [1.35, 9.1, 15.64], [-2.58, 1.43, 15.63], [-4.05, 5.25, 15.63], [-3.38, 3.3, 15.65], [-5.97, 4.51, 15.74], [-0.62, 2.08, 15.75], [-2.09, 5.94, 15.62], [2.08, 7.2, 15.61], [1.96, 7.28, 18.3], [-2.06, 5.89, 18.3], [-5.91, 4.65, 18.04], [-0.73, 1.87, 18.03], [-0.05, 6.58, 17.83], [3.96, 7.81, 17.65], [-4.03, 5.52, 17.58], [1.13, 9.04, 17.59], [-1.28, 4.04, 17.6], [-7.16, 8.92, 33.05], [-9.28, 6.79, 33.05], [-4.93, 11.17, 31.73], [-7.56, 10.5, 30.62], [-5.58, 8.53, 30.63], [-8.22, 7.87, 29.77], [-10.51, 5.59, 28.27], [-5.93, 10.13, 28.27], [-8.22, 7.86, 26.82], [-5.59, 8.52, 25.87], [-7.56, 10.5, 25.88], [-4.91, 11.15, 24.93], [-7.18, 8.87, 23.49], [-9.24, 6.86, 23.53], [-4.91, 11.13, 21.96], [-7.53, 10.5, 21.09], [-5.58, 8.56, 21.06], [-8.26, 7.85, 20.34], [0.75, 1.02, 33.05], [5.22, 5.47, 33.05], [2.98, 3.26, 31.73], [0.34, 2.59, 30.62], [-10.86, 7.21, 30.63], [6.28, 6.55, 29.77], [3.99, 4.27, 28.27], [1.98, 2.22, 28.27], [6.28, 6.55, 26.82], [-10.86, 7.2, 25.87], [0.35, 2.59, 25.88], [2.98, 3.24, 24.93], [0.7, 0.96, 23.49], [5.29, 5.51, 23.51], [2.99, 3.23, 21.91], [0.35, 2.54, 21.09], [-10.89, 7.14, 21.08], [6.17, 6.55, 20.2], [2.07, 6.29, 33.05], [-0.05, 4.15, 33.05], [-2.29, 1.94, 31.73], [1.66, 7.87, 30.62], [3.64, 5.89, 30.63], [1.01, 5.23, 29.77], [-1.28, 2.95, 28.27], [3.3, 7.49, 28.27], [1.01, 5.23, 26.82], [3.64, 5.89, 25.87], [1.67, 7.87, 25.88], [-2.29, 1.94, 24.92], [1.94, 6.28, 23.53], [-0.07, 4.26, 23.48], [-2.29, 1.94, 21.95], [1.64, 7.86, 21.1], [3.63, 5.9, 21.27], [1.12, 5.19, 20.33], [-3.21, 4.97, 33.05], [-5.33, 2.84, 33.05], [-0.97, 7.21, 31.73], [-3.61, 6.55, 30.62], [-1.63, 4.57, 30.63], [-4.26, 3.91, 29.77], [0.03, 8.23, 28.27], [-1.98, 6.18, 28.27], [-4.27, 3.91, 26.82], [-1.63, 4.57, 25.87], [-3.61, 6.55, 25.88], [-0.98, 7.21, 25.06], [-3.24, 4.96, 23.42], [-5.32, 2.9, 23.43], [-1.08, 7.27, 20.85], [-3.68, 6.48, 20.93], [-1.61, 4.5, 21.0], [-4.14, 3.69, 19.99], [-1.89, 10.24, 33.05], [-4.01, 8.11, 33.05], [-6.24, 5.89, 31.73], [-8.88, 5.23, 30.62], [-0.31, 9.85, 30.63], [-2.95, 9.18, 29.77], [-5.24, 6.91, 28.27], [-7.25, 4.86, 28.27], [-2.95, 9.18, 26.82], [-0.31, 9.84, 25.87], [-8.88, 5.23, 25.88], [-6.24, 5.89, 24.89], [-1.86, 10.13, 23.45], [-3.89, 8.11, 23.43], [-6.22, 5.92, 21.83], [-8.87, 5.26, 21.2], [-0.27, 9.94, 20.9], [-3.01, 9.51, 19.93]], "largest_force_eV_per_A": 0.086}, "run_times": ["structure search with the learned potential PET-MAD and D3 (252 atoms): 501 s on 16 vCPUs (AMD EPYC).", "r²SCAN+rVV10 relaxation of a slab in our DFT code, 7 runs (90 to 252 atoms): 173 to 4,038 s each on 16 vCPUs (Intel Xeon).", "r²SCAN+rVV10 single point of a slab in our DFT code, 5 runs (90 to 252 atoms): 53 to 746 s each on 16 vCPUs (AMD EPYC, Intel Xeon)."]}